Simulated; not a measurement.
{"capacitor": "A film of tetragonal (P4mm) KNbO₃ (001), 17 cation planes thick, ending in NbO₂, at the polar bulk's lattice, between SrO-ended SrIrO₃(001) electrodes", "model": "It's a periodic stack at 0 K, which starts as one domain with abrupt, coherent interfaces, though the search may move their outermost anions. One slab of the electrode joins the film's top to the next image's bottom, which shorts the capacitor. The cell's area is 15.8 Å², each plane has 1 of the film's cations, and the electrodes are strained onto it. All but three planes at each face of the film move sideways as one, so in its middle the octahedra can't tilt, nor the film polarise in its plane. Each electrode is centred on the fourfold axis of a simple perovskite's cell, and the stack is held to whatever symmetry it has.", "method": "Plane-wave PAW DFT in VASP 6.6.1 at 520 eV, with 6 irreducible k-points, Gaussian smearing of 0.15 eV and no spin. For each face the learned potential PET-MAD proposed structures, from the registries that keep a simple perovskite's fourfold axis, at one orientation of the electrode. The whole stack's atoms and its third cell vector were then relaxed in r²SCAN+rVV10, with PET-MAD proposing the steps. Every other method is a single point on that structure. A barrier is the distance from the Fermi level to the film's band edge, extrapolated to its outermost cations along the straight line of the electrostatic potential at its middle's atoms, whose slope is the field. In a polar (001) fluorite that line is fitted with a tail from each face, which falls to 31% a plane, so its field is the one that the middle would have without the faces' distortions. r²SCAN+rVV10's edges are those of a crystal that repeats the film's middle, on a Γ-centred mesh and without spin–orbit coupling. Each other method's edges are those, moved by its difference from r²SCAN+rVV10 in the bulk. r²SCAN+rVV10, PBEsol, LDA and RPBE, whose gaps are too small, are each self-consistent in the whole stack, as is TASK, whose gap is wider. The values with HSE06's edges keep r²SCAN+rVV10's potential and Fermi level in the stack. The polarisation is the Berry phase of the crystal that repeats the middle, and the displacement field adds the electrons' response to the film's field, by PBEsol's optical permittivity. A layer's offset is null where it lacks a fifth or more of the bulk's anions. A contact is a pair within 1.2 times the sum of its covalent radii, and isn't a bond where anions lie between two metals.", "known_errors": "These ideal interfaces miss our marks against measured ones, which are rough, oxidised and full of defects. Our 52 barriers with HSE06's edges are a mean of 0.6 eV (28%) off, counting three that we couldn't calculate as wholly wrong, and their changes between electrodes 0.47 eV (94%), with 71% of signs right. In GaN the Fermi level always came out too near the valence band, by up to 1.2 eV. In our own tests, HSE06 in the whole stack differed from its edges alone by a mean of 0.15 eV, and by up to 0.7 (25%). An electrode twice as thick moved two stacks' barriers by up to 0.07 eV (3%), and Quantum ESPRESSO matched VASP's PBEsol barriers to a mean of 0.01 eV (under 1%). The barriers' changes on switching also miss our mark. Eight are a mean of 0.7 eV (130%) from measured ones, which is worse than guessing no change. SrRuO₃'s screening length on BaTiO₃ is 2.1 and 3.4 times two measured ones. An electrode twice as thick moved two stacks' changes by 0.05 eV (14 and 10%). Faces of nearly the same energy can have very different barriers, and the search can miss a lower one. Between HfO₂, Hf₀.₅Zr₀.₅O₂ and ZrO₂ on one electrode, beyond the usual shift between those films, 30% of the barriers differed by over 0.25 eV (14% of their mean), and the worst by 2.5 eV, which can reverse the change on switching. So such a difference may come from the face that was found, and not from the film or electrode.", "numerical_checks": "The relaxation took 12 DFT points, and left a largest force of 0.015 eV/Å. A single point with spin kept some moments, but changed the energy by under 0.005 eV a cell, which is too little to tell whether the stack is magnetic. A finer k-mesh moves PBEsol's barriers by up to 0.108 eV (7.0% of its gap), and the voltage across the film from -0.453 to -0.470 V (by 4%).", "doubts": ["Some of these results are doubtful; see the notes after them."], "the_film's_bulk": {"lattice": "stress-free", "atoms_in_its_cell": 5, "that_cell's_r²SCAN+rVV10_edges_A": [3.97, 3.97, 4.063], "angles_deg": [90.0, 90.0, 90.0], "gaps_eV": {"r²SCAN+rVV10": 1.98, "PBEsol": 1.55, "LDA": 1.53, "RPBE": 1.64, "TASK": 2.44, "HSE06": 2.91}, "the_polar_phase's_r²SCAN+rVV10_polarisation_across_the_film_uC_per_cm2": 37.8, "its_PBEsol_optical_permittivity": 5.02}, "the_electrodes": {"crystal": "cubic perovskite SrIrO₃", "face": "SrO-ended SrIrO₃(001)", "r²SCAN+rVV10_bulk_a_b_c_A": [3.96, 3.96, 3.96], "principal_strains_to_fit_the_film_percent": [0.2, 0.2], "atomic_planes": 7, "atoms_in_its_first_plane": {"Sr": 1, "O": 1}}, "on_switching": {"about": "The downward state is the upward one inverted. Each electrode keeps one registry in both polarities, but its bonding can change. The effective screening length is ε₀ times the barrier's change over the displacement field's, and is negative where that bonding outweighs the imperfect screening.", "either_electrode": {"electron_barrier_with_the_polarisation_pointing_away_less_towards_it_eV": {"the_methods_agree_in_sign": "yes", "PBEsol_on_a_finer_k-mesh": 0.47}}}, "polarised_upwards": {"outcome": "It stays polar, with 71% of the bulk's polarisation across its middle.", "between_the_outermost_cation_planes_A": 32.14, "barriers_at_the_bottom_and_top_eV": {"HSE06's edges on r²SCAN+rVV10's line-up": {"for_electrons": [0.3, -0.28], "for_holes": [2.61, 3.19]}, "r²SCAN+rVV10": {"for_electrons": [0.08, -0.5], "for_holes": [1.9, 2.48]}, "PBEsol": {"for_electrons": [-0.03, -0.49], "for_holes": [1.58, 2.03]}, "LDA": {"for_electrons": [-0.04, -0.49], "for_holes": [1.56, 2.01]}, "RPBE": {"for_electrons": [-0.01, -0.48], "for_holes": [1.64, 2.12]}, "TASK": {"for_electrons": [0.19, -0.54], "for_holes": [2.25, 2.98]}, "PBEsol_on_a_finer_k-mesh": {"for_electrons": [0.07, -0.4], "for_holes": [1.47, 1.94]}}, "r²SCAN+rVV10_in_the_middle": {"upward_polarisation_of_its_structure_at_no_field_uC_per_cm2": 26.9, "upward_displacement_field_uC_per_cm2": 26.1, "strain_across_the_film_percent": -0.9}, "r²SCAN+rVV10_cation_planes_from_the_bottom": {"height_A": [0.0, 2.0, 4.04, 6.01, 8.07, 10.03, 12.1, 14.06, 16.13, 18.09, 20.15, 22.11, 24.16, 26.12, 28.16, 30.12, 32.14], "cations'_offset_above_their_layer's_anions_A": [0.12, 0.09, 0.12, 0.07, 0.12, 0.07, 0.12, 0.07, 0.12, 0.07, 0.11, 0.06, 0.09, 0.05, 0.06, 0.02, 0.01], "that_offset_in_the_bulk_A": [0.16, 0.11, 0.16, 0.11, 0.16, 0.11, 0.16, 0.11, 0.16, 0.11, 0.16, 0.11, 0.16, 0.11, 0.16, 0.11, 0.16], "states_at_the_Fermi_level_per_eV_and_cation": [0.014, 0.00034, 0.00067, 2.8e-05, 0.0034, 0.00015, 0.019, 0.00068, 0.074, 0.0021, 0.2, 0.0043, 0.36, 0.0063, 0.44, 0.0071, 0.49], "cations'_mean_Bader_charge_e": [2.84, 0.83, 2.86, 0.83, 2.86, 0.83, 2.86, 0.83, 2.86, 0.83, 2.86, 0.83, 2.85, 0.83, 2.85, 0.83, 2.8]}, "r²SCAN+rVV10_interfaces": {"bottom": {"outermost_cations_to_the_electrode's_first_plane_A": 2.07, "that_plane's_buckling_A": 0.14, "outermost_non-metals'_heights_beyond_those_cations_A": {"O": [0.12, 0.12]}, "contacts_from_the_film_to_the_electrode": [{"pair": "Nb–O", "per_nm2": 6.3, "shortest_and_mean_A": [2.0, 2.0]}, {"pair": "O–Sr", "per_nm2": 25.4, "shortest_and_mean_A": [2.83, 2.83]}, {"pair": "Nb–Sr", "per_nm2": 25.4, "shortest_and_mean_A": [3.53, 3.53]}, {"pair": "K–Sr", "per_nm2": 6.3, "shortest_and_mean_A": [4.13, 4.13]}], "Bader_charge_of_the_electrode's_nearer_half_e_per_nm2": 0.0, "outermost_non-metals'_mean_Bader_charges_e": {"O": -1.29}, "search": "Of 2 structures relaxed on PET-MAD, no other was distinct and low enough to try in DFT."}, "top": {"outermost_cations_to_the_electrode's_first_plane_A": 2.02, "that_plane's_buckling_A": 0.21, "outermost_non-metals'_heights_beyond_those_cations_A": {"O": [-0.01, -0.01]}, "contacts_from_the_film_to_the_electrode": [{"pair": "Nb–O", "per_nm2": 6.3, "shortest_and_mean_A": [1.91, 1.91]}, {"pair": "O–Sr", "per_nm2": 25.4, "shortest_and_mean_A": [2.91, 2.91]}, {"pair": "Nb–Sr", "per_nm2": 25.4, "shortest_and_mean_A": [3.52, 3.52]}, {"pair": "K–Sr", "per_nm2": 6.3, "shortest_and_mean_A": [4.15, 4.15]}], "Bader_charge_of_the_electrode's_nearer_half_e_per_nm2": -0.16, "outermost_non-metals'_mean_Bader_charges_e": {"O": -1.28}, "search": "Of 2 structures relaxed on PET-MAD, no other was distinct and low enough to try in DFT."}}, "r²SCAN+rVV10_structure": {"formula": "Nb9O36K8Sr4Ir3", "cell_A": [[3.97, 0.0, 0.0], [0.0, 3.97, 0.0], [0.0, 0.0, 48.045]], "atoms_x_y_z_A": "Sr 0.00 0.00 -6.00; O 1.98 1.98 -5.99; Ir 1.98 1.98 -4.00; O 0.00 1.98 -3.89; O 1.98 0.00 -3.89; Sr 0.00 0.00 -2.14; O 1.98 1.98 -2.00; O 1.98 0.00 -0.12; O 0.00 1.98 -0.12; Nb 1.98 1.98 0.00; O 1.98 1.98 1.91; K 0.00 0.00 2.00; O 1.98 0.00 3.93; O 0.00 1.98 3.93; Nb 1.98 1.98 4.04; O 1.98 1.98 5.93; K 0.00 0.00 6.01; O 1.98 0.00 7.96; O 0.00 1.98 7.96; Nb 1.98 1.98 8.07; O 1.98 1.98 9.96; K 0.00 0.00 10.03; O 1.98 0.00 11.98; O 0.00 1.98 11.98; Nb 1.98 1.98 12.10; O 1.98 1.98 13.99; K 0.00 0.00 14.06; O 1.98 0.00 16.01; O 0.00 1.98 16.01; Nb 1.98 1.98 16.13; O 1.98 1.98 18.02; K 0.00 0.00 18.09; O 1.98 0.00 20.04; O 0.00 1.98 20.04; Nb 1.98 1.98 20.15; O 1.98 1.98 22.05; K 0.00 0.00 22.11; O 1.98 0.00 24.07; O 0.00 1.98 24.07; Nb 1.98 1.98 24.16; O 1.98 1.98 26.08; K 0.00 0.00 26.12; O 1.98 0.00 28.09; O 0.00 1.98 28.09; Nb 1.98 1.98 28.16; O 1.98 1.98 30.10; K 0.00 0.00 30.12; Nb 1.98 1.98 32.14; O 1.98 0.00 32.14; O 0.00 1.98 32.14; O 1.98 1.98 34.06; Sr 0.00 0.00 34.27; O 0.00 1.98 35.88; O 1.98 0.00 35.88; Ir 1.98 1.98 36.10; O 1.98 1.98 38.08; Sr 0.00 0.00 38.16; O 0.00 1.98 40.00; O 1.98 0.00 40.00; Ir 1.98 1.98 40.08"}}, "notes_on_the_results": {"doubts": ["In this stack, a finer k-mesh moves PBEsol's barriers by up to 0.108 eV (7.0% of its gap), and the voltage across the film from -0.453 to -0.470 V (by 4%).", "In this stack, in r²SCAN+rVV10 a band edge at a face is past the Fermi level, so carriers have spilled into the film and fill its middle. "]}, "run_times": ["r²SCAN+rVV10 relaxation of the film's bulk crystal in VASP (5 atoms): 540 s on 32 vCPUs (AMD EPYC).", "r²SCAN+rVV10, PBEsol, LDA, RPBE, TASK band edges of the film's bulk crystal in VASP (5 atoms): 44 s on 32 vCPUs (AMD EPYC).", "HSE06 band edges of the film's bulk crystal in VASP (5 atoms): 736 s on 32 vCPUs (AMD EPYC).", "r²SCAN+rVV10 Berry phases and PBEsol optical permittivity of the film's bulk crystal in VASP (5 atoms): 486 s on 32 vCPUs (AMD EPYC).", "r²SCAN+rVV10 relaxation of an electrode's bulk crystal in VASP (5 atoms): 329 s on 16 vCPUs (AMD EPYC).", "search for an interface's structure with the learned potential PET-MAD, 2 runs (35 atoms): 51 s each on 8 vCPUs (AMD EPYC).", "first relaxation of a capacitor with the learned potential PET-MAD (60 atoms): 12 s on 8 vCPUs (Intel Xeon).", "r²SCAN+rVV10 relaxation of a capacitor in VASP, with steps from PET-MAD, 2 runs (60 atoms): 757 to 1,920 s each on 32 vCPUs (AMD EPYC).", "r²SCAN+rVV10 single point of a capacitor in VASP, with Bader charges by critic2, 2 runs (60 atoms): 427 to 529 s each on 32 vCPUs (AMD EPYC).", "PBEsol, LDA, RPBE single points of a capacitor in VASP (60 atoms): 488 s on 32 vCPUs (AMD EPYC).", "PBEsol single point of a capacitor in VASP (60 atoms): 293 s on 32 vCPUs (AMD EPYC).", "r²SCAN+rVV10 single point of a capacitor with spin in VASP (60 atoms): 788 s on 32 vCPUs (AMD EPYC).", "TASK single point of a capacitor in VASP (60 atoms): 383 s on 32 vCPUs (AMD EPYC).", "r²SCAN+rVV10 band edges and Berry phase of a crystal that repeats the film's middle in VASP (5 atoms): 73 s on 32 vCPUs (Intel Xeon)."]}